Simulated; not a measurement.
{"formula": "Sr4OBr6", "space_group": "P6_3mc", "property": "spin–orbit splittings at the band edges", "method": {"name": "r²SCAN with spin–orbit coupling", "program": "dft", "known_error": "In our tests on 11 semiconductors with no atom heavier than tellurium, r²SCAN's split-off energies were typically 5% under the measured ones (in Carrier and Wei, arXiv:cond-mat/0403409), while its gaps are usually too narrow, and its spin splittings have had only one test against measurement (Sakano et al., arXiv:1205.3005)."}, "notes": ["The bands, and so the gap, were made self-consistent with spin–orbit coupling, with no atom moved.", "The remaining notes are on the crystal's structure and ground state.", "The gap of a halide in r²SCAN+rVV10 is typically 25 to 35% too narrow, by our tests."], "structure": {"cell": {"a": 9.835, "c": 7.522}, "sites": [["Sr", "2b", "1/3", "2/3", 0], ["Sr", "6c", 0.2002, 0.7998, 0.4135], ["O", "2b", "1/3", "2/3", 0.3138], ["Br", "6c", 0.1372, 0.8628, 0.027], ["Br", "6c", 0.4665, 0.5335, 0.7096]], "relaxed_in": "r²SCAN+rVV10", "starting_structure": "a calculated one from the Materials Project"}, "values": {"r²SCAN_gap_without_the_coupling_eV": 5.15, "r²SCAN_gap_with_the_coupling_eV": 5.11, "valence_top_at": "Γ", "conduction_bottom_at": "Γ", "valence_spin_splitting_meV": 0, "valence_spin_splitting_coefficient_α_eV_Å": "under 0.05", "conduction_spin_splitting_meV": 0, "conduction_spin_splitting_coefficient_α_eV_Å": "under 0.05"}, "ground_state": {"method": "r²SCAN+rVV10", "program": "dft", "energy_above_hull_meV_per_atom": 0, "magnetic_order": "none"}, "notes_on_the_results": {"notes": ["Without the coupling, neither edge is a threefold level that lies clear of the other bands, so no split-off energy is given.", "Spins at the valence edge: the band's two branches lie within 1 meV of each other. Near Γ they have no splitting that is linear in k, or one with a coefficient under 0.05 eV Å.", "Spins at the conduction edge: the band's two branches lie within 1 meV of each other. Near Γ they have no splitting that is linear in k, or one with a coefficient under 0.05 eV Å. The fit gives about 0.007, which is too small to be resolved here."]}, "run_times": {"this_property": ["r²SCAN single point, 2 runs (22 atoms): 27 s (3×3×3 k-mesh) and 32 s (80 k-points) on 4 vCPUs.", "r²SCAN single point with band energies, 2 runs (22 atoms, 3×3×3 k-mesh): 20 s (bands at 26 k-points) and 24 s (bands at 40 k-points) on 16 vCPUs (AMD EPYC).", "r²SCAN+SOC single point with band energies (22 atoms, 3×3×3 k-mesh, with a search for the band edges over many further k-points): 2.2 min on 16 vCPUs (AMD EPYC).", "Together these used 50 vCPU-minutes."]}}